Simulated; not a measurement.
{"formula": "TlInS2", "space_group": "P6_3/mmc", "property": "orbital make-up of the electronic states", "method": {"name": "r²SCAN, with Löwdin's projections of the states", "program": "our DFT code", "known_error": "In our tests on 61 crystals, our DFT code and VASP agreed within 0.05 eV on a centre and 1 point on a share nine times in ten, but another choice of orbitals often changes a share by 10 to 60% of itself, and typically moves a centre by 0.1 eV, or by 0.3 for an early metal's d and 0.7 for a metal's p."}, "notes": ["Our DFT code projects the states on free atoms' orbitals, made orthogonal by Löwdin's method, and our own script averages over energy, so counts and shares are approximate.", "A shell's centre is the mean energy of the middle 80% of its filled states, over all its element's atoms, and its marks are the means around their 10% and 90% points. Its count includes its share of the bonds, so a formally empty shell has one too.", "Energies are from the valence-band top, and states are counted down to −17 eV. A shell may have gaps between its marks, so its centre is a mean and needn't be a level. Weight in a distant band can pull a mark far out, and the centre too.", "The shares of the highest filled and the lowest empty state are means over any states that are degenerate with them. Those within 0.3 eV can differ, since a flatter band nearby can outweigh that state.", "The rest of the states lies in shells that aren't named, such as most elements' outer s, or in no orbital, as between the atoms.", "These states are calculated without spin–orbit coupling, which would split In 5p and Tl 6p.", "The remaining notes are on the crystal's structure and ground state.", "The measured crystal that matches it was made under high pressure, and may be only metastable at normal pressure.", "With spin–orbit coupling a gap in r²SCAN is usually too narrow, so it needn't be nearer the real one than the gap without."], "caution": "The crystal's structure or ground state is in some doubt; see the notes after the results.", "values": {"filled_shells": {"Tl 6s": {"electrons_per_atom": 1.8, "centre_eV": -4.71, "lower_mark_eV": -6.5, "upper_mark_eV": -1.2}, "Tl 6p": {"electrons_per_atom": 0.9, "centre_eV": null, "lower_mark_eV": null, "upper_mark_eV": -1.5}, "In 5s": {"electrons_per_atom": 0.9, "centre_eV": -6.1, "lower_mark_eV": -12.6, "upper_mark_eV": -4.0}, "In 5p": {"electrons_per_atom": 1.5, "centre_eV": null, "lower_mark_eV": null, "upper_mark_eV": -2.0}, "S 3p": {"electrons_per_atom": 4.7, "centre_eV": -2.54, "lower_mark_eV": -5.5, "upper_mark_eV": -1.0}}, "shares_within_0.3_eV_of_the_valence_band_top_percent": {"S 3p": 78, "Tl 6s": 18, "In 5p": 1, "Tl 6p": 1, "the rest": 3}, "shares_within_0.3_eV_of_the_conduction_band_bottom_percent": {"Tl 6p": 69, "In 5s": 20, "S 3p": 6, "Tl 6s": 1, "In 5p": 1, "the rest": 3}, "shares_of_the_highest_filled_state_percent": {"S 3p": 79, "Tl 6s": 16, "In 5p": 2, "the rest": 2}, "shares_of_the_lowest_empty_state_percent": {"Tl 6p": 72, "In 5s": 22, "S 3p": 4, "the rest": 2}}, "structure": {"cell": {"a": 3.862, "c": 14.964}, "sites": [["Tl", "2c", "1/3", "2/3", 0.25], ["In", "2a", 0, 0, 0], ["S", "4f", "1/3", "2/3", 0.5961]], "relaxed_in": "r²SCAN", "starting_structure": "a measured one from the Crystallography Open Database"}, "ground_state": {"method": "r²SCAN", "program": "our DFT code", "energy_above_hull_meV_per_atom": 0, "magnetic_order": "none"}, "notes_on_the_results": {"notes": ["Part of Tl 6p lies far down, among the s bands, which pull its lower mark down to −12.6 eV, and can pull its centre too, which comes out at −4.72 eV, so neither is given as a value.", "Part of In 5p lies far down, among the s bands, which pull its lower mark down to −13.0 eV, and can pull its centre too, which comes out at −6.24 eV, so neither is given as a value.", "The remaining notes are on the crystal's structure and ground state.", "Without spin–orbit coupling, a narrow gap in r²SCAN of a compound of Sb, Te, Hg or Tl can be too wide as well as too narrow."]}, "run_times": {"this_property": ["Our DFT code, r²SCAN single point with density of states (8 atoms, 243 k-points, 1,156-point k-mesh for the density of states): 9 s on 16 vCPUs (AMD EPYC)."]}}